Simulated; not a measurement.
{"formula": "Pd6Au2Zn", "space_group": "C2/m", "property": "orbital make-up of the electronic states", "method": {"name": "r²SCAN, with Löwdin's projections of the states", "program": "our DFT code", "known_error": "In our tests on 61 crystals, our DFT code and VASP agreed within 0.05 eV on a centre and 1 point on a share nine times in ten, but another choice of orbitals often changes a share by 10 to 60% of itself, and typically moves a centre by 0.1 eV, or by 0.3 for an early metal's d and 0.7 for a metal's p."}, "notes": ["Our DFT code projects the states on free atoms' orbitals, made orthogonal by Löwdin's method, and our own script averages over energy, so counts and shares are approximate.", "A shell's centre is the mean energy of the middle 80% of its filled states, over all its element's atoms, and its marks are the means around their 10% and 90% points. Its count includes its share of the bonds, so a formally empty shell has one too.", "In our tests against measurement (in arXiv:1505.05245 and arXiv:2007.11150), r²SCAN put the d states of Zn and Cd 1.6 to 3.2 eV too high.", "Energies are from the Fermi level, and states are counted down to −12 eV, or −17 for Zn 3d. A shell may have gaps between its marks, so its centre is a mean and needn't be a level. Weight in a distant band can pull a mark far out, and the centre too.", "Densities of states are of both spins, and are converged to about 5%, except beside narrow peaks and in dips. Those at the Fermi level are averaged over about 0.1 eV, so beside a steep edge they take in its tail.", "The rest of the states lies in shells that aren't named, such as most elements' outer s, or in no orbital, as between the atoms. Most metals' empty p shells aren't projected on, so their neighbours' counts and shares take in part of that weight.", "These states are calculated without spin–orbit coupling, which would split Au 5d."], "values": {"filled_shells": {"Pd 4d": {"electrons_per_atom": 9.4, "centre_eV": -2.34, "lower_mark_eV": -4.6, "upper_mark_eV": -0.5}, "Au 5d": {"electrons_per_atom": 9.7, "centre_eV": -4.02, "lower_mark_eV": -5.6, "upper_mark_eV": -1.4}, "Zn 3d": {"electrons_per_atom": 10.0, "centre_eV": -6.87, "lower_mark_eV": -7.0, "upper_mark_eV": -6.3}}, "states_at_the_fermi_level_per_eV_per_atom": 0.76, "mean_states_per_eV_per_atom_in_ranges_from_the_fermi_level": {"−1.5 to 0 eV": 1.61, "−0.3 to 0 eV": 1.19, "0 to 0.3 eV": 0.48, "0 to 1.5 eV": 0.31}, "shares_at_the_fermi_level_percent": {"Pd 4d": 84, "Au 5d": 5, "the rest": 11}, "states_at_the_fermi_level_per_eV_per_atom_of_its_element": {"Pd 4d": 0.95, "Au 5d": 0.17, "Zn 3d": 0.007}}, "structure": {"cell": {"a": 8.888, "b": 3.941, "c": 8.367, "beta": 109.91}, "sites": [["Pd", "4i", 0.0059, 0, 0.6782], ["Pd", "4i", 0.3262, 0, 0.1066], ["Pd", "4i", 0.3446, 0, 0.7899], ["Au", "4i", 0.3323, 0, 0.4422], ["Zn", "2a", 0, 0, 0]], "relaxed_in": "r²SCAN", "starting_structure": "a calculated one from the Alexandria database"}, "ground_state": {"method": "r²SCAN", "program": "our DFT code", "energy_above_hull_meV_per_atom": 5, "magnetic_order": "none"}, "notes_on_the_results": {"notes": ["Within 1.5 eV of the Fermi level the density of states, per eV and atom and averaged over about 0.1 eV, is highest (2.02) at −1.20 eV. Within 1.5 eV of the Fermi level it is lowest (0.26) at +0.65 eV."]}, "run_times": {"this_property": ["Our DFT code, r²SCAN single point with density of states (9 atoms, 10×10×10 k-mesh, 19×19×19 k-mesh for the density of states): 97 s on 16 vCPUs (AMD EPYC)."]}}